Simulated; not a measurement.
{"formula": "Mg5Pt", "space_group": "Pmma", "property": "optical response and colour of a metal", "method": {"name": "r²SCAN", "program": "dft", "known_error": "In our tests on 21 metals, its reflectance near 633 nm missed the measured one by 4 percentage points in the median, but by 19 to 28 in copper, TiN and AuAl₂, and in an earlier test by 38 in VN."}, "notes": ["The spectrum is that of independent particles, without local fields or spin–orbit coupling. The free electrons' damping isn't calculated, but taken as 0.1 eV. The transitions between bands are smeared by 0.1 eV, and their lifetimes, which would smooth peaks and dips, are left out.", "A reflectance is a flat surface's at normal incidence, and the colour is that of its mirror reflection in daylight. They and ε are means over polarisations. The film is free-standing and has that mean ε, and the sunlight is AM1.5G. The sphere is far smaller than the wavelength, and a value for a range is a mean over photon energy.", "The lowest plasmon is taken as the first energy at which ε₁ rises through zero with an ε₂ under 2, or under 5 if that zero is sharp. The strongest peak of energy loss can lie far higher. Over 8 eV ε₁ often grazes zero, so the plasmon can be many eV wide, and another zero could have counted. Its energy hasn't been tested against measurement."], "values": {"unscreened_plasma_energy_of_free_electrons_eV": 5.76, "least_unscreened_plasma_energy_over_polarisations_eV": 5.21, "polarisation_of_plasmon_and_onset": "along a", "lowest_plasmon_eV": 10.1, "interband_onset_eV": null, "reflectance_percent": {"450 nm": 79, "550 nm": 81, "633 nm": 85, "650 nm": 85}, "permittivity_at_633_nm": {"ε1": -21, "ε2": 9.5}, "interband_ε2": {"0.5 eV": 103, "0.75 eV": 78, "1 eV": 54, "1.25 eV": 32, "1.5 eV": 21, "2 eV": 8.7, "3 eV": 4.3, "5 eV": 2.1}, "plasmonic_quality_−ε1/ε2_at_633_nm": 2.2, "colour_CIELAB": {"L*": 92, "a*": 2, "b*": 2, "C*": 3}, "sunlight_absorbed_by_an_opaque_piece_percent": 17, "daylight_through_a_10_nm_film_percent": 32, "width_of_hyperbolic_range_eV": 0.0, "absorption_of_a_small_sphere_in_water_um2_per_um3": {"400 to 700 nm": 14, "700 to 1350 nm": 1.9}, "mean_interband_ε2_from_800_to_2500_nm": 54}, "structure": {"cell": {"a": 9.119, "b": 3.896, "c": 7.238}, "sites": [["Mg", "2a", 0, 0, 0], ["Mg", "2e", 0.25, 0, 0.4224], ["Mg", "2f", 0.25, 0.5, 0.0703], ["Mg", "4j", 0.0705, 0.5, 0.6889], ["Pt", "2e", 0.25, 0, 0.8048]], "relaxed_in": "r²SCAN", "starting_structure": "a calculated one from the Alexandria database"}, "ground_state": {"method": "r²SCAN", "program": "dft", "energy_above_hull_meV_per_atom": 74, "magnetic_order": "none"}, "notes_on_the_results": {"notes": ["The free electrons' plasma energy is 5.76 eV (6.6 along a, 5.4 along b and 5.2 along c). The plasmon is given for light polarised along a, where the crystal conducts best. With the transitions between bands, the lowest plasmon lies at 10.10 eV, where that polarisation's ε₁ rises through zero and ε₂, with the free electrons' part, is 0.74.", "For light polarised along a, the ε₂ of the transitions between bands is already over 1 at 0.3 eV, the lowest energy that is looked at, so no onset is given. A clear window, in which it stays under 1 just above the plasmon, is looked for only where the plasmon lies under 5 eV.", "At 633 nm, depending on the polarisation, it reflects 84% along a, 83% along b and 87% along c, a contrast of 4 points.", "The absorption of a small sphere of it in water has no strong, clear peak between 0.5 and 5 eV, but rises to 240 μm² per μm³ by 5 eV. The sphere's plasmon needs ε₁ near −3.5 and a small ε₂."]}, "run_times": {"this_property": ["r²SCAN single point with independent-particle optics (12 atoms, 240 k-points, 120-point k-mesh for the optics, 153 bands, k·p interpolation between the k-points): 3.0 min on 4 vCPUs (Intel Xeon)."]}}